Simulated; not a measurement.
{"formula": "CaSc2S4", "space_group": "Fd-3m", "property": "effective masses", "method": {"name": "r²SCAN without spin–orbit coupling or phonons, as the bare bands' conductivity masses, averaged over each edge's carriers at 300 K", "program": "The DFT code and BoltzTraP2 26.3.1", "known_error": "In our tests against HSE06 with spin–orbit coupling, r²SCAN's mean masses were 8% off for the electrons of 12 semiconductors and 13% off for the holes of nine, which were mostly too light."}, "notes": ["The distance to the next band is the least at one k-point, among the states within 0.1 eV of the edge.", "Spin–orbit coupling splits a degenerate valence top, and in our tests on nine cubic crystals made the holes' density-of-states mass 1.8 times lighter.", "The remaining notes are on the crystal's structure and ground state.", "The gap in r²SCAN is typically 20 to 30% too narrow, by our tests."], "values": {"electron_mass_mₑ": 0.71, "electron_density_of_states_mass_mₑ": 1.1, "effective_density_of_conduction_states_at_300_K_per_cm3": 2.9e+19, "conduction_bottom_at": "Γ", "distance_to_the_next_conduction_band_eV": 0.0, "hole_mass_mₑ": 2.8, "hole_density_of_states_mass_mₑ": 10, "effective_density_of_valence_states_at_300_K_per_cm3": 8.1e+20, "valence_top_at": "Γ", "distance_to_the_next_valence_band_eV": 0.0}, "structure": {"origin_choice": 2, "cell": {"a": 11.017}, "sites": [["Ca", "8a", 0.125, 0.125, 0.125], ["Sc", "16d", 0.5, 0.5, 0.5], ["S", "32e", 0.2643, 0.2643, 0.2643]], "relaxed_in": "r²SCAN", "starting_structure": "a guess, made by putting other elements into another crystal's structure, and relaxing or resizing it with learned potentials"}, "ground_state": {"method": "r²SCAN", "program": "dft", "energy_above_hull_meV_per_atom": 75, "magnetic_order": "none"}, "notes_on_the_results": {"notes": ["Two bands meet at the conduction bottom, to within 5 meV.", "Three bands meet at the valence top, to within 5 meV.", "The remaining notes are on the crystal's structure and ground state.", "The crystal lies 75 meV per atom above another structure of this formula, a measured one (COD 2106988) in space group Pnma."]}, "run_times": {"this_property": ["r²SCAN single point with band energies (14 atoms, 3×3×3 k-mesh, bands at 16 k-points): 9 s on 4 vCPUs (Intel Xeon).", "r²SCAN single point with band energies, 5 runs (14 atoms, 3×3×3 k-mesh): from 7 s (bands at 80 k-points) to 17 s (bands at 320 k-points) on 16 vCPUs (AMD EPYC), summing to 54 s.", "BoltzTraP2, band interpolation and Boltzmann transport (14 atoms, 6 bands, 369 irreducible k-points): 11 s on 4 vCPUs (AMD EPYC).", "Together these used 16 vCPU-minutes."]}}